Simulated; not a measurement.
{"material": "A free film of α (corundum, R-3c) Al2O3 with (11-20) faces, 6 layers of cations thick, at its crystal's own lattice, with 1 × (H2O taken up) on each face of the cell", "series": ["A free film of α (corundum, R-3c) Al2O3 with (11-20) faces, 6 layers of cations thick, at its crystal's own lattice, with both faces ended alike. What changes is the ending.", "A free film of α (corundum, R-3c) Al2O3 with (11-20) faces, 6 layers of cations thick, at its crystal's own lattice, with n × (H2O taken up) on each face of the cell. What changes is the number n."], "method": "Plane-wave PAW DFT in VASP 6.6.1, with static nuclei and a 600 eV cutoff, on a neutral periodic film of Al24O38H4 with 14 Å of vacuum and a dipole correction. It was cut from the crystal's r²SCAN+rVV10 structure (indexed on a cell of 4.750, 4.750 and 12.963 Å at 90.0°, 90.0° and 120.0°), with a face of 5.118 × 6.982 Å at 84.2°. Energies are on a 2×2 k-mesh that is shifted off Γ. Levels are on a 4×2 one with Γ, which can miss a band's edge, and so are HSE06's energies, as differences from r²SCAN+rVV10's. One-shot HSE06 is HSE06's energy and levels on r²SCAN+rVV10's orbitals, without self-consistency. There is no vibrational energy, substrate or electrode. The learned potential PET-MAD, with an electrostatic term of ours, relaxed 453 arrangements of a face on 1 cut of the crystal, with the inside held, and then 48 whole films. With its steps, r²SCAN+rVV10 relaxed 3 structures, and this is the lowest that keeps the phase. The others ended +0.16 and +0.18 eV from it. No larger cell was searched, and no other phase unless the film fell into it. Every atom was free, with no symmetry. The other functionals' values are single points on that structure and on its crystal's. By our own marks, a film keeps its phase if at most a twentieth of its middle layers' bonds break, as few are new, and as vectors they lie within 0.35 Å of the crystal's on average. A bond that moves by over 1.2 Å counts as broken.", "known_errors": ["r²SCAN+rVV10's adsorption energies of water, with no vibrations, against 10 heats measured on oxides' powders: 39% off on average (our mark is 25%), and 10 are too large in size; the changes between them are 59% off (mark 50%), and 26 of 33 go the right way. This missed our marks.", "r²SCAN+rVV10's adsorption energies of water and ammonia, with no vibrations, against 6 from thermal desorption off single faces of TiO2 and MgO: 24% off on average (our mark is 25%), and 5 are too large in size; the changes between them are 40% off (mark 50%), and 6 of 6 go the right way. This met our marks.", "r²SCAN+rVV10's surface energies with water, against 7 measured on powders: 62% off on average (our mark is 25%), and 0 are too large in size; the changes between them are 92% off (mark 50%), and 13 of 17 go the right way. This missed our marks.", "The crystals' ionisation energies in HSE06, one-shot or self-consistent, against 9 from photoemission on oxides and GaN: 7% off on average (our mark is 10%), and 3 are too large in size; the changes between them are 71% off (mark 50%), and 24 of 27 go the right way. This missed our marks.", "A search with twice the effort, from another seed, found a lower form, by over 0.02 J/m², in 3 of 34 films with an ending or moved ions that keep their phase. The largest gain was 0.09 J/m², or 8% of their mean surface energy.", "The records give the forms so found, but a film with no such start may have missed as much.", "With hydrogen on the faces, the levels depend on which of several nearly tied arrangements is lowest. In 33 of our first 94 watered films with several forms, those within 0.1 eV of each other differed by over 0.5 eV in the vacuum's step, and by up to 1.9 eV, or 30% of an ionisation energy.", "In PBEsol, Quantum ESPRESSO's energies for each area differ from VASP's by 1.1% on average, in 82 of our bare films.", "On average over the 27 of our bare Al2O3 films that had both, one-shot HSE06 differs from self-consistent HSE06 by 0.2% in the energy for each area, +0.06 eV (+0.8%) in the ionisation energy and -0.01 eV (-0.2%) in the gap."], "thickness_at_the_crystal's_density_nm": 1.42, "r²SCAN+rVV10_phase": "Of the 72 bonds that its middle has as cut, it has broken 0, and it has made 0 new. As vectors they lie 0.02 Å from the crystal's. The coordination there is 5.8. So it keeps its phase.", "energies": {"about": "The film's energy over that of its crystal and the gases, for the area of its two faces, so it's their mean. The cell takes up 2 H2O, as free molecules at 0 K.", "surface_energy_J_per_m2": {"r²SCAN+rVV10": 1.402, "r²SCAN": 1.226, "PBEsol": 1.156, "LDA": 1.201, "one-shot HSE06": 1.158, "spread_as_percent_of_the_main_value": 18}, "the_compound's_usual_phase": "α (corundum, R-3c)", "the_film's_energy_over_that_phase's_crystal_and_the_gases_meV_per_cation": {"r²SCAN+rVV10": 259.2, "r²SCAN": 226.6, "PBEsol": 213.8, "LDA": 222.1, "one-shot HSE06": 214.1}, "coverage": "2.81 × (H2O taken up) per nm²", "energy_of_the_change_from_the_bare_film_eV": {"for": "each (H2O taken up)", "r²SCAN+rVV10": -2.509, "r²SCAN": -2.362, "PBEsol": -2.218, "LDA": -2.669, "one-shot HSE06": -2.149, "methods_agree_on_the_sign": "yes"}}, "r²SCAN+rVV10_stress": {"about": "The film's stress beyond its crystal's, as the mean of its two faces. It's positive where a face would shrink, and x is along the cell's first axis.", "surface_stress_N_per_m": {"xx": -1.51, "yy": 1.59, "xy": -0.59}}, "levels_eV": {"the_top's_vacuum_over_the_bottom's": {"r²SCAN+rVV10": 0.0, "r²SCAN": 0.0, "PBEsol": 0.0, "LDA": 0.0}, "about_the_edges": "Against the vacuum beside each face. The film's own edges are its last filled and first empty levels, wherever in the film they lie. The crystal's edges are those of the bulk, placed by the mean potential at the middle layers' cations, so they leave out surface states and confinement.", "the_film's_own_edges": {"r²SCAN+rVV10": {"top": {"ionisation_energy": 6.5, "electron_affinity": 1.68}, "bottom": {"ionisation_energy": 6.51, "electron_affinity": 1.69}, "gap": 4.82}, "one-shot HSE06": {"top": {"ionisation_energy": 7.38, "electron_affinity": 1.48}, "bottom": {"ionisation_energy": 7.39, "electron_affinity": 1.48}, "gap": 5.9}}, "the_crystal's_edges": {"r²SCAN+rVV10": {"top": {"ionisation_energy": 7.01, "electron_affinity": -0.18}, "bottom": {"ionisation_energy": 7.02, "electron_affinity": -0.17}, "gap": 7.19}, "one-shot HSE06": {"top": {"ionisation_energy": 7.82, "electron_affinity": -0.31}, "bottom": {"ionisation_energy": 7.83, "electron_affinity": -0.31}, "gap": 8.14}}, "change_in_the_crystal's_ionisation_energy_from_the_bare_film_as_the_faces'_mean": {"r²SCAN+rVV10": -1.82, "one-shot HSE06": -1.82, "methods_agree_on_the_sign": "yes"}}, "r²SCAN+rVV10_structure": {"about": "Coordinations are Hoppe's effective ones, with their weighted bond lengths. An anion's charge is Bader's, with its hydrogens'. A face's anions are those down to 1.2 Å under its outer layer of cations.", "space_group_within_0.05_A": "P-1", "its_cut_leaves_two_like_faces": true, "the_crystal": {"coordination": 5.8, "bond_A": 1.899, "bader_charge_e": 2.52, "anions": ["6 O on 4 cations at 1.91 Å, -1.68 e"]}, "layers_of_cations_from_the_top": {"coordination": [5.3, 5.8, 5.8, 5.8, 5.8, 5.3], "bond_A": [1.877, 1.897, 1.899, 1.899, 1.897, 1.877], "bader_charge_e": [2.51, 2.52, 2.52, 2.52, 2.52, 2.51]}, "spacings_between_them_A": [2.365, 2.375, 2.376, 2.375, 2.365], "their_changes_from_the_crystal's_percent": [-0.4, 0.0, 0.1, 0.0, -0.4], "each_face's_anions_and_any_foreign_ones_inside": {"top": ["2 O on 3 cations at 1.84 Å, -1.65 e", "3 O on 4 cations at 1.93 Å, -1.68 e", "2 OH on 2 cations at 1.87 Å, -0.85 e"], "bottom": ["2 O on 3 cations at 1.84 Å, -1.65 e", "3 O on 4 cations at 1.93 Å, -1.68 e", "2 OH on 2 cations at 1.87 Å, -0.85 e"]}, "cell_A": [[5.118, 0.0, 0.0], [0.71, 6.946, 0.0], [0.0, 0.0, 30.1]], "fractional_positions": {"H": "0.5718 0.6748 0.7666; 0.0504 0.8098 0.7538; 0.4490 0.6919 0.2461; 0.9275 0.8270 0.2334", "O": "0.4802 0.7604 0.7456; 0.9911 0.7441 0.7282; 0.3581 0.3986 0.7192; 0.6505 0.1031 0.7185; 0.3391 0.9070 0.6748; 0.6607 0.5956 0.6745; 0.0029 0.2518 0.6681; 0.5010 0.2513 0.6448; 0.1554 0.5990 0.6432; 0.8438 0.9027 0.6430; 0.1517 0.0970 0.5944; 0.8487 0.4048 0.5944; 0.4993 0.7509 0.5884; 0.9997 0.7508 0.5704; 0.3466 0.4048 0.5630; 0.6533 0.0969 0.5629; 0.6532 0.5985 0.5154; 0.3464 0.9033 0.5153; 0.9999 0.2508 0.5091; 0.4998 0.2509 0.4909; 0.1532 0.5985 0.4846; 0.8464 0.9032 0.4846; 0.8463 0.4047 0.4371; 0.1530 0.0969 0.4370; 0.4999 0.7509 0.4296; 0.0002 0.7507 0.4116; 0.6508 0.0969 0.4056; 0.3479 0.4047 0.4056; 0.6557 0.5989 0.3569; 0.3441 0.9026 0.3567; 0.9985 0.2503 0.3551; 0.4966 0.2498 0.3319; 0.8388 0.9061 0.3255; 0.1603 0.5946 0.3252; 0.8490 0.3986 0.2815; 0.1414 0.1030 0.2808; 0.5082 0.7575 0.2718; 0.0191 0.7412 0.2543", "Al": "0.6962 0.8559 0.7004; 0.2952 0.6437 0.7002; 0.3171 0.1598 0.6938; 0.6883 0.3427 0.6934; 0.2035 0.8508 0.6197; 0.7956 0.6516 0.6196; 0.2001 0.3583 0.6171; 0.8002 0.1427 0.6170; 0.2951 0.6507 0.5396; 0.7043 0.8510 0.5395; 0.7034 0.3539 0.5394; 0.2964 0.1479 0.5393; 0.2032 0.3538 0.4606; 0.7962 0.1478 0.4606; 0.7953 0.6507 0.4604; 0.2044 0.8510 0.4604; 0.6993 0.3589 0.3829; 0.2994 0.1433 0.3828; 0.7040 0.8500 0.3804; 0.2960 0.6509 0.3802; 0.8111 0.1590 0.3066; 0.1823 0.3418 0.3062; 0.2041 0.8580 0.2997; 0.8032 0.6457 0.2995"}}, "run_times": ["a search of the faces with the learned potential PET-MAD, 5 runs (60 to 66 atoms): 154 to 268 s each on 16 vCPUs (AMD EPYC).", "relaxations with the learned potential PET-MAD, 2 runs (60 to 66 atoms): 22 to 40 s each on 8 vCPUs (AMD EPYC, Intel Xeon).", "a film's PBEsol single point in Quantum ESPRESSO (60 atoms): 687 s on 16 vCPUs (AMD EPYC).", "a crystal's PBEsol single point in Quantum ESPRESSO (10 atoms): 27 s on 8 vCPUs (Intel Xeon)."]}